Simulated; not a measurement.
{"formula": "EuAuGe", "space_group": "Imm2", "property": "Bader charges", "method": {"name": "r²SCAN, with Bader's analysis of the density", "program": "our DFT code", "known_error": "In our tests on over 100 crystals, our DFT code's and VASP's mean charges of an element differed by 0.01 e in the median, and by about 0.3 e at most, in perchlorates, where our DFT code's match a calculation with all the electrons."}, "notes": ["A Bader charge is not an oxidation state: in a salt it's usually smaller, and in an alloy it also counts how the atoms share the space.", "Our own script averages the atoms' charges, and gives any maximum of the density on a bond between two like atoms of a non-metal or metalloid to those atoms.", "Electrons between the atoms, as in an electride, count as an atom's unless the density has a maximum there.", "The values leave out spin–orbit coupling.", "The remaining notes are on the crystal's structure and ground state.", "r²SCAN puts Eu's filled 4f levels too high, which narrows the gap of a compound of divalent Eu or closes it, and its volume can be 5% too small.", "r²SCAN can choose the wrong magnetic order in a metal."], "values": {"mean_charges_e": {"Eu": 1.35, "Au": -0.99, "Ge": -0.36}, "mean_basin_volumes_Å3": {"Eu": 19.4, "Au": 26.1, "Ge": 21.3}}, "structure": {"cell": {"a": 4.59, "b": 7.388, "c": 7.875}, "sites": [["Eu", "2a", 0, 0, 0], ["Eu", "2b", 0, 0.5, 0.0732], ["Au", "4d", 0, 0.2177, 0.371], ["Ge", "4d", 0, 0.3116, 0.7026]], "relaxed_in": "r²SCAN", "starting_structure": "a measured one from the Crystallography Open Database"}, "ground_state": {"method": "r²SCAN", "program": "our DFT code", "energy_above_hull_meV_per_atom": 0, "magnetic_order": "ferromagnetic"}, "notes_on_the_results": {"notes": ["The remaining notes are on the crystal's structure and ground state.", "Spin–orbit coupling takes the ground state's density of states at the Fermi level from 0.45 to 0.58 per eV per atom."]}, "run_times": {"this_property": ["Our DFT code, r²SCAN single point with Bader charges (6 atoms, 1,024 k-points, spin-polarised): 54 s on 16 vCPUs (AMD EPYC)."]}}